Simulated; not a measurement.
{"property": "capture of carriers at a defect's level", "host": "α-quartz SiO₂", "formula": "SiO2", "space_group": "P3_221", "defect": "As on a site of Si next to B on a site of Si", "symbol": "As_Si–B_Si", "level": "(0/-1)", "series": ["Capture at the levels of As_Si–B_Si in α-quartz SiO₂", "Capture at the (0/-1) level of As_Si in α-quartz SiO₂, alone and with a neighbouring defect", "Capture at the (0/-1) level of B_Si in α-quartz SiO₂, alone and with a neighbouring defect"], "method": "Every value is calculated by DFT, and not measured, in our plane-wave PAW DFT code. Each is under its method's name: the screened hybrid HSE06; DD-r²SCAN, which is r²SCAN with a share of 1/ε∞ = 0.417 of unscreened exact exchange; the middle-range hybrid HISS; or plain r²SCAN, whose gap is too narrow. The cell has 144 sites, on r²SCAN's lattice, with one mean-value k-point and smooth cutoffs centred on 510 eV (HSE06 and HISS) and 540 eV (DD-r²SCAN and r²SCAN). Each charge's start came from a search of many sites, shapes and spins in r²SCAN and HSE06, on an earlier build. HSE06 relaxed those starts. To find two states that a downhill path joins, one charge's structure is then given the other charge and relaxed. Each method relaxed both states at those spins, and followed each along the line through the minima, with closed shells kept unpolarised. Lower electronic states were searched for at both minima's structures, and not at the other points. The points take a looser SCF tolerance than the default, which moved a test's energy by under 0.2 meV. Where the carrier leaves its orbital on the defect, the difference of the two curves is extended as a straight line. Levels have Kumagai and Oba's correction (Phys. Rev. B 89, 195205), and count from that method's own band edges. The ions beyond the cell are added, as a second vibration that a point charge displaces, to the relaxation energies, Huang–Rhys factors, light, barriers and cross-sections. Cross-sections follow Alkauskas, Yan and Van de Walle (Phys. Rev. B 90, 075202), on each method's anharmonic curves. All take HSE06's electron–phonon coupling with the bands within 26 meV of the edge, uncorrected for the cell's charge, and a point charge's Sommerfeld factor at HSE06's harmonic mean mass. That analysis is by our own code. There is no spin–orbit coupling, dispersion term, vibrational entropy or narrowing of the gap by vibrations.", "lab_check": {"result": "This kind missed most of the marks that were set before it was compared with measurements. Only its levels passed. The figures are HSE06's, mostly for Si, Ge and GaN, and no gate oxide or silicon nitride was checked.", "levels": "Passed in HSE06 and DD-r²SCAN, and missed in the other two. 55 of 57 were found, and missed by 0.13 eV on average (10% of the gap), and by up to 0.67. DD-r²SCAN's missed by 0.13, HISS's by 0.18 and r²SCAN's by 0.28. Differences within a host missed by 0.14 eV, which is 90% of their mean size, though those over 0.2 eV had the right sign in 93% of pairs. The only three in oxides (Ga₂O₃ and ZnO) were all about 0.4 eV too shallow (34 to 71% of their depth). HSE06's gaps of GaN and AlN are 8% too narrow, and the other hybrids' 5 to 16% too wide. Oxides' gaps may be further off.", "relaxation_energies": "Missed. 20 were too large by 0.17 eV on average (53% of the measured mean), as an offset and not a factor, and the other hybrids' were larger still. In GaN about 0.07 eV of that comes from how the measured ones are defined. Changes within a host were good to 28%, and those over 0.1 eV had the right sign in 96% of pairs. Ten phonon energies were 37% too low, largely as they leave out the ions beyond the cell.", "light": "Missed. All 16 energies were too low, by 0.45 eV on average (17%; DD-r²SCAN's missed by 12% and HISS's by 11%) and by up to 1.3 in ZnO, though changes over 0.2 eV within a host all had the right sign. Ten widths in GaN were within 11% on average, but their order was unreliable.", "cross_sections": "Missed badly. 30 of 44 got a value. The 16 that release under three times their relaxation energy were off by a median factor of 10, and by up to 10⁵. The other 14 were off by a median factor of about 6,000, and by up to 10¹⁰ or more, nearly all too low, as were all 7 at attractive centres.", "barriers": "Missed. The cross-sections' own had a value for only 11, which missed by 0.02 eV on average, or as much as their size. Of the 16 classical barriers on the curves, 8 were under 0.1 eV, and the rest were 0.12 to 2.3 eV. So a high barrier or a small cross-section here doesn't show that the real capture is slow."}, "known_error": "A random sample, of 69 levels of 25 defects, was repeated in HSE06 in a cell about twice as large, at one k-point. In gaps over 2 eV the levels moved by 0.3% of the gap on average, the relaxation energies by 1.5% of their mean and the barriers by 5% of theirs. In narrower gaps those were 1.3%, 7% and 27%, the last mostly in a few cases. Cross-sections typically moved under twofold, but at worst by over 10⁵ (in Ge). By the later, fuller set of those repeats, about one in nine distances between the minima, and one in seven Huang–Rhys factors, moved by 10% or more. Searching 26 crossings in all coordinates changed their barriers by about 20% of their mean, and lowered 5 by over 0.1 eV. In a small cell, VASP's HSE06 repeated 172 sums of the two relaxation energies to 0.3% of their mean in the wider gaps, and to 0.5% in the narrower. In one more it ended in another electronic state, and was 55% higher. A barrier that rests on an extended curve is rough. Searching 61 defects again, with three times the random moves, found a lower state at 7 of their 183 stable charges (4%).", "definitions": "Q is the mass-weighted distance along the straight line from the higher charge's minimum (x = 0) to the lower's (x = 1). A charge's relaxation energy is its energy at the other's structure above its own minimum. Its phonon energy is from the cell's curvature along Q about that minimum, and its Huang–Rhys factor counts the phonons in its relaxation. A barrier on the curves is the least classical energy at which the two states meet, with the carrier at its band's edge. Tunnelling or a crossing off the line can make a real activation energy far lower, and a repulsive centre's field adds to it. Marcus's is (released − λ)²/4λ, for the mean relaxation energy λ, where the two are within twofold. A capture is inverted if it releases more than the final charge's relaxation energy. Light's energies are vertical ones, between the level and that band's edge. They're given where they lie in the gap and both charges keep the carrier on the defect, and don't show that it glows. A width is at half height, for a Gaussian. It takes one vibration along the line for all those in the cell, and so is narrower than they would give wherever soft and stiff ones both take part. A cross-section is for direct capture by many phonons alone, into one final structure, and is the coefficient over √(3kT/m), with the density-of-states mass. It leaves out capture through excited or hydrogen-like states, other vibrations, Auger capture and light, so a real one can be far larger. The carrier is taken to be in its band, though many oxides trap holes by themselves. A host's atom between the sites, with an empty site beside it, has sometimes just swung aside by about 1 Å, with its bonds whole. A small v is a vacancy.", "notes_with_values_in_HSE06_unless_they_name_another_method": ["Some of these results are doubtful; see the notes after them."], "band_gap_eV": {"HSE06": 7.82, "DD-r²SCAN": 10.58, "HISS": 8.97, "r²SCAN": 6.61}, "level_above_valence_band_eV": {"HSE06": 5.47, "DD-r²SCAN": 7.33, "HISS": 6.37, "r²SCAN": 4.42}, "distance_between_the_minima_u½Å": {"HSE06": 4.94, "DD-r²SCAN": 5.11, "HISS": 5.07, "r²SCAN": 4.93}, "longest_move_of_an_atom_Å": {"HSE06": 0.58, "DD-r²SCAN": 0.6, "HISS": 0.59, "r²SCAN": 0.58}, "part_of_each_relaxation_energy_from_ions_beyond_the_cell_eV": 0.33, "states": [{"charge": 0, "net_spin_μB": 0, "structure_in_HSE06": "One B lies on a 4-fold site of Si, with 4 O at 1.42 to 1.65 Å. Those two atoms are 3.04 Å apart.", "relaxation_energy_eV": {"HSE06": 2.74, "DD-r²SCAN": 3.1, "HISS": 3.04, "r²SCAN": 2.52}, "phonon_energy_meV": {"HSE06": 32, "DD-r²SCAN": 32, "HISS": 32, "r²SCAN": 31}, "Huang_Rhys_factor": {"HSE06": 79.0, "DD-r²SCAN": 88.0, "HISS": 86.0, "r²SCAN": 74.0}}, {"charge": -1, "net_spin_μB": 1, "structure_in_HSE06": "One As lies 0.42 Å from a 4-fold site of Si, with 4 O at 1.75 to 1.89 Å. One B lies on a 4-fold site of Si, with 4 O at 1.45 to 1.49 Å. Those two atoms are 2.90 Å apart.", "relaxation_energy_eV": {"HSE06": 2.51, "DD-r²SCAN": 3.03, "HISS": 2.87, "r²SCAN": 2.41}, "phonon_energy_meV": {"HSE06": 36, "DD-r²SCAN": 38, "HISS": 37, "r²SCAN": 35}, "Huang_Rhys_factor": {"HSE06": 63.0, "DD-r²SCAN": 74.0, "HISS": 71.0, "r²SCAN": 62.0}}], "electron_capture": {"reaction": "As_Si–B_Si(0) + e⁻ → As_Si–B_Si(-1)", "centre": "neutral", "energy_released_eV": {"HSE06": 2.35, "DD-r²SCAN": 3.25, "HISS": 2.6, "r²SCAN": 2.19}, "barrier_rests_on_an_extended_curve_in": "r²SCAN", "barrier_on_the_curves_eV": {"HSE06": 0.01, "DD-r²SCAN": 0.02, "HISS": 0.03, "r²SCAN": 0.07}, "Marcus's_barrier_eV": {"HSE06": 0.01, "DD-r²SCAN": 0.0, "HISS": 0.01, "r²SCAN": 0.01}, "emitted_light_eV": {"DD-r²SCAN": 0.22}, "absorbed_light_that_frees_the_carrier_eV": {"HSE06": 5.09, "DD-r²SCAN": 6.35, "HISS": 5.64, "r²SCAN": 4.71}, "doubts_on_the_cross_section": "A value over 8.7e-14 cm² passes what s-wave scattering allows at 300 K, so it only shows that the capture is very fast.", "direct_multiphonon_cross_section_at_300_K_cm²": {"HSE06": 1.8e-13, "DD-r²SCAN": 1.2e-13, "HISS": 1.2e-13, "r²SCAN": 1.2e-14}, "its_range_among_the_hybrids_in_decades": 0.2, "in_HSE06": {"coupling_eV_per_u½Å": 0.07, "coupling_taken_at": "As_Si–B_Si(-1)", "Sommerfeld_factor_at_300_K": 1.0, "coefficient_at_300_K_cm³_per_s": 3e-06, "cross_section_cm²": {"150 K": 2.7e-13, "450 K": 1.3e-13}, "its_activation_energy_near_300_K_eV": -0.02}}, "hole_capture": {"reaction": "As_Si–B_Si(-1) + h⁺ → As_Si–B_Si(0)", "centre": "attractive", "energy_released_eV": {"HSE06": 5.47, "DD-r²SCAN": 7.33, "HISS": 6.37, "r²SCAN": 4.42}, "barrier_on_the_curves_eV": {"DD-r²SCAN": "over 2.5"}, "Marcus's_barrier_eV": {"HSE06": 0.77, "DD-r²SCAN": 1.48, "HISS": 0.99, "r²SCAN": 0.39}, "emitted_light_eV": {"HSE06": 2.73, "DD-r²SCAN": 4.23, "HISS": 3.34, "r²SCAN": 1.9}, "its_width_at_0_K_eV": {"HSE06": 0.71, "DD-r²SCAN": 0.75, "HISS": 0.74, "r²SCAN": 0.67}, "absorbed_light_that_frees_the_carrier_eV": {"DD-r²SCAN": 10.36}, "doubts_on_the_cross_section": "An attractive centre often captures much faster through its hydrogen-like states.", "direct_multiphonon_cross_section_at_300_K_cm²": {"HSE06": 7.1e-24, "DD-r²SCAN": "under 1e-24", "HISS": "under 1e-24", "r²SCAN": 1.6e-19}, "in_HSE06": {"coupling_eV_per_u½Å": 0.0046, "coupling_taken_at": "As_Si–B_Si(0)", "Sommerfeld_factor_at_300_K": 63.0, "coefficient_at_300_K_cm³_per_s": 4e-17, "cross_section_cm²": {"150 K": 1.7e-24, "450 K": 4.9e-23}, "its_activation_energy_near_300_K_eV": 0.1}}, "agreement_between_methods": {"the_level_lies": {"in the gap's upper half": "HSE06, DD-r²SCAN, HISS and r²SCAN"}, "the_lower_barrier_on_the_curves_is": {"the electron's": "HSE06, DD-r²SCAN, HISS and r²SCAN"}, "the_electron's_capture_is": {"not inverted": "HSE06, HISS and r²SCAN", "inverted": "DD-r²SCAN"}, "the_hole's_capture_is": {"inverted": "HSE06, DD-r²SCAN, HISS and r²SCAN"}, "range_of_λ_among_the_hybrids_as_percent_of_its_mean": 15}, "atoms_in_HSE06": {"orbital_that_takes_the_carrier": "By Löwdin's projections at x = 0.4 and one k-point, which can make like atoms differ, it has 43% on As1 (mostly s), 17% on O4 (mostly p), 15% on O7 (mostly p) and 5% on O5 (mostly p), and 1% on the half of the atoms that is furthest from the defect.", "bonds_and_near_distances_that_change_most_Å_from_0_to_-1": ["O4–O7 2.78 → 3.60", "O7–As1 1.694 → 1.893", "B1–O4 1.650 → 1.490", "As1–O4 1.634 → 1.763", "O5–As1 1.679 → 1.749", "O6–As1 1.687 → 1.754", "Si1–O7 1.655 → 1.600"], "columns": "atom | place at x = 0, in Å from the defect's middle | move to x = 1, in Å | moments at x = 0 and 1, in μB | Bader charges likewise", "nearest_atoms": ["As1 | 1.24 0.07 -0.88 | -0.18 -0.17 0.03 | 0.00 0.37 | 3.02 2.35", "B1 | -1.24 -0.07 0.88 | 0.04 0.11 0.10 | 0.00 0.01 | 2.46 2.45", "O1 | -1.63 -1.33 1.41 | 0.01 0.06 0.03 | 0.00 0.00 | -1.65 -1.66", "O2 | -1.08 0.94 1.87 | -0.24 0.12 0.14 | 0.00 0.03 | -1.66 -1.63", "O3 | -1.98 0.36 -0.26 | 0.04 0.03 0.03 | 0.00 0.00 | -1.66 -1.65", "O4 | 0.28 -0.43 0.34 | -0.01 0.44 0.38 | 0.00 0.26 | -1.25 -1.30", "O5 | 0.83 1.53 -1.61 | -0.09 -0.04 0.08 | 0.00 0.04 | -1.43 -1.46", "O6 | 2.81 0.36 -0.36 | -0.13 -0.08 0.04 | 0.00 0.03 | -1.43 -1.47", "O7 | 1.35 -1.04 -2.15 | 0.26 0.23 -0.36 | 0.00 0.21 | -1.43 -1.44", "Si1 | 2.40 -2.15 -2.78 | 0.07 0.05 -0.11 | 0.00 0.02 | 3.35 3.33"]}, "curves_in_HSE06": {"columns": "x | Q in u½Å | the cell's energy in eV above its own minimum, of As_Si–B_Si(0) | of As_Si–B_Si(-1). Brackets mark a point that the curve leaves out, as one charge's electrons are changing their state there or before it, and a dash one that wasn't obtained.", "points": ["-0.82 | -4.05 | 2.637 | (4.753)", "-0.63 | -3.11 | 1.433 | (3.713)", "-0.43 | -2.14 | 0.630 | (3.006)", "-0.23 | -1.13 | 0.163 | (2.545)", "0.00 | 0.00 | 0.000 | 2.176", "0.20 | 0.99 | 0.109 | 1.755", "0.40 | 1.98 | 0.418 | 1.166", "0.60 | 2.96 | 0.912 | 0.572", "0.80 | 3.95 | 1.579 | 0.150", "1.00 | 4.94 | 2.407 | 0.000", "1.19 | 5.90 | 3.347 | 0.144", "1.40 | 6.90 | 4.449 | 0.589", "1.62 | 8.01 | 5.756 | 1.373", "1.88 | 9.27 | (7.332) | 2.558"]}, "host_crystal": {"primitive_cell_Å": ["4.9192 0.0000 0.0000", "-2.4596 4.2602 0.0000", "0.0000 0.0000 5.4160"], "supercell_matrix": [[-2, 1, 0], [-2, -3, 0], [2, 1, 2]], "nearest_image_Å": 13, "means_over_directions_in_r²SCAN": {"optical_permittivity": 2.4, "static_permittivity": 4.5, "mean_longitudinal_optical_phonon_meV": 124}, "masses_of_one_band_and_valley_in_HSE06": {"electron": {"density_of_states": 0.49, "harmonic_mean": 0.49}, "hole": {"density_of_states": 4.2, "harmonic_mean": 3.0}}}, "notes_on_the_results": {"notes_with_values_in_HSE06_unless_they_name_another_method": ["As_Si–B_Si(-1) is never the lowest charge (a negative U), by at least 0.13 eV: 0 and -2 are equal at 5.35 eV from the valence band's edge.", "In r²SCAN the relaxation energy of As_Si–B_Si(-1) is from a calculated point that the curves leave out, where the carrier has partly spread. The extended curve passes above it, at 3.02 eV, since the spreading lowers that point and the extension can overshoot, so the electron's barrier is rough.", "In r²SCAN the curves leave out one or more points at or between the minima, from where the energy or slope breaks from their trend, so barriers beyond that are less sure.", "A level that involves a strongly relaxed state can depend on the cell. "]}, "run_times": ["HSE06 relaxation and search for lower electronic states in our DFT code, 3 runs (144 atoms): 16 to 26 s each on one H100.", "HSE06 in our DFT code: both charges' relaxations, the points of both curves, and the searches for lower electronic states (144 atoms): 134 s on one H100.", "HSE06 relaxation of the perfect supercell, and band edges in the primitive cell, in our DFT code (144 atoms): 15 s on one H200.", "HSE06 electron–phonon couplings with the band edges in our DFT code (144 atoms): 138 s on one H100.", "DD-r²SCAN in our DFT code: both charges' relaxations, the points of both curves, and the searches for lower electronic states (144 atoms): 201 s on one H100.", "DD-r²SCAN relaxation of the perfect supercell, and band edges in the primitive cell, in our DFT code (144 atoms): 14 s on one H200.", "HISS in our DFT code: both charges' relaxations, the points of both curves, and the searches for lower electronic states (144 atoms): 185 s on one H100.", "HISS relaxation of the perfect supercell, and band edges in the primitive cell, in our DFT code (144 atoms): 24 s on one H200.", "r²SCAN in our DFT code: both charges' relaxations, the points of both curves, and the searches for lower electronic states (144 atoms): 649 s on 32 vCPUs (AMD EPYC 9755).", "r²SCAN relaxation of the perfect supercell, and band edges in the primitive cell, in our DFT code (144 atoms): 10 s on 32 vCPUs (AMD EPYC)."]}